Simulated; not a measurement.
{"formula": "PuSeS", "space_group": "P2_1/c", "property": "plasma frequency and Fermi velocity", "method": {"name": "r²SCAN", "program": "The DFT code and BoltzTraP2 26.3.1", "known_error": "In our tests on 28 metals, its plasma frequencies missed the measured ones by 13% in the median and were mostly too high, most of all in the magnets Fe and FeSn, at 1.7 and 2.6 times the measured."}, "notes": ["BoltzTraP2 interpolated the bands from 11566 irreducible k-points. The sums over the Fermi surface are at 300 K, without spin–orbit coupling. The plasma frequency is Drude's, unscreened. All electrons are taken to have one mean free path λ, which isn't calculated. Correlations that make electrons heavier are left out.", "In reality an actinide's 5f bands are much changed by spin–orbit coupling and by correlation, which are left out, so these figures are only a rough guide wherever those bands reach the Fermi level.", "These are the figures of the magnetic order that is given, and can change much with that order.", "The remaining notes are on the crystal's structure and ground state.", "A partly filled 5f shell has several states in r²SCAN, and a calculation can end in one that is up to 0.1 eV per atom above the lowest, with another gap and another ranking of the magnetic orders.", "r²SCAN puts the filled 5f levels of plutonium too high and the empty ones too low, which can close a gap, and then makes its magnetic order unreliable.", "r²SCAN can give a metal moments that are too large, or that the real one lacks, and can choose the wrong order."], "caution": "Some of these results are doubtful; see the notes after them.", "values": {"plasma_frequency_eV": 2.29, "rms_fermi_velocity_1e5_m_per_s": 2.37, "resistivity_times_mean_free_path_1e-16_ohm_m2": 37.4, "lowest_plasma_frequency_eV": 0.38, "highest_plasma_frequency_eV": 3.11, "resistivity_times_mean_free_path_along_best_axis_1e-16_ohm_m2": 22.9, "resistivity_times_mean_free_path_along_worst_axis_1e-16_ohm_m2": 511, "spin_polarisation_of_current_percent": -5}, "structure": {"cell": {"a": 8.234, "b": 4.051, "c": 8.093, "beta": 90.12}, "sites": [["Pu", "4e", 0.2106, 0.2319, 0.3731], ["Se", "4e", 0.4987, 0.7011, 0.3793], ["S", "4e", 0.1367, 0.743, 0.1249]], "relaxed_in": "r²SCAN", "starting_structure": "a calculated one from the Open Quantum Materials Database"}, "ground_state": {"method": "r²SCAN", "program": "dft", "energy_above_hull_meV_per_atom": 4, "magnetic_order": "ferromagnetic"}, "notes_on_the_results": {"notes": ["The plasma frequency is 3.11 eV along c, 2.42 along b and 0.38 along a, with a root mean square of 2.29.", "The resistivity times λ is 22.9 × 10⁻¹⁶ Ω m² along c, 28.9 along b and 511 along a, with a harmonic mean of 37.4.", "The mean plasma frequency is 1.57 eV for the majority spin and 1.66 eV for the minority spin, which add in squares. In these sums the two spins have 0.77 and 0.03 states per eV and atom, with root-mean-square velocities of 1.67 and 8.30 × 10⁵ m/s. With one relaxation time, the current's spin polarisation is 5%, in favour of the minority spin.", "These figures aren't quite converged: between the two densest k-meshes that were used, the lowest, the middle and the highest plasma frequency differ by 0.02, 0.02 and 0.16 eV, and their root mean square by 3%.", "The remaining notes are on the crystal's structure and ground state.", "The ground state's moments on plutonium are the spins alone, without the orbital moments that spin–orbit coupling brings. The real moments on plutonium, and their order, may be quite different, or they may vanish."]}, "run_times": {"this_property": ["r²SCAN single point with band energies, 51 runs (12 atoms, 432 k-points, spin-polarised): from 1.9 min (bands at 413 k-points) to 7.2 min (bands at 419 k-points) on 16 vCPUs, summing to 3.7 h.", "BoltzTraP2, band interpolation and Boltzmann transport, 4 runs (12 atoms, 14 bands): from 13 s (82 irreducible k-points) to 18 s (1,496 irreducible k-points) on 4 vCPUs (AMD EPYC), summing to 58 s.", "BoltzTraP2, band interpolation and Boltzmann transport, 2 runs (12 atoms, 14 bands): 51 s (4,191 irreducible k-points) and 7.1 min (11,566 irreducible k-points) on 32 vCPUs.", "Together these used 64 vCPU-hours."]}}